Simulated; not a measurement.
{"material": "amorphous Ti₂₂Te₇₈ oxide", "nominal_atomic_percent": {"O": 66.67, "Te": 26.0, "Ti": 7.33}, "how_its_cells_were_made": "The learned potential PET-MAD-S 1.6 cooled 6 melts of about 100 atoms (starting temperature 2800 to 3200 K) at 62 to 70 K/ps, with its pressure corrected to DFT's, to 45% of their starting temperature, and then to 300 K in a few ps. VASP, in r²SCAN+rVV10 without spin, then relaxed each glass's atoms and volume at 0 K. Springs kept the hot anions from pairing. So fast a quench leaves more disorder than a real glass has, and the composition may really crystallise or unmix.", "cell": "Number 3 of 6. One cell's values scatter about the glass's.", "atoms_in_the_cell": {"O": 66, "Te": 26, "Ti": 7}, "structure": {"method": "A learned potential's quench, last relaxed in r²SCAN+rVV10 by our DFT code.", "cubic_cell_side_angstrom": 11.354, "positions_angstrom": {"O": [[10.36, 6.85, 4.05], [3.77, 4.01, 8.75], [5.17, 8.65, 0.4], [6.97, 9.1, 6.61], [2.14, 5.26, 2.26], [2.31, 4.35, 10.92], [5.1, 4.42, 5.8], [11.04, 2.95, 6.13], [0.81, 9.55, 5.34], [2.02, 6.87, 7.37], [1.63, 9.44, 9.4], [4.6, 6.14, 10.59], [6.31, 4.64, 8.12], [10.49, 7.87, 10.67], [11.23, 1.15, 0.83], [4.85, 6.91, 7.32], [2.43, 10.51, 0.44], [11.14, 5.21, 10.68], [1.25, 1.23, 7.49], [3.7, 1.94, 10.8], [5.43, 10.35, 4.99], [3.46, 8.38, 5.6], [1.75, 6.99, 4.33], [6.26, 0.1, 7.35], [9.07, 4.13, 4.44], [6.17, 1.76, 0.71], [6.01, 2.1, 9.45], [8.87, 4.34, 7.03], [9.79, 1.86, 8.21], [8.29, 1.53, 2.87], [1.26, 9.25, 2.62], [10.8, 6.98, 8.26], [0.38, 7.08, 1.49], [3.34, 1.76, 4.24], [9.06, 10.75, 1.29], [7.19, 6.25, 5.78], [9.55, 9.59, 5.83], [6.04, 8.26, 9.42], [7.8, 3.93, 2.14], [4.09, 10.94, 9.64], [0.43, 4.54, 4.19], [0.61, 4.5, 7.92], [2.68, 7.71, 0.43], [8.53, 9.03, 9.21], [4.21, 0.49, 2.21], [6.73, 10.82, 10.46], [9.15, 7.78, 1.72], [8.42, 5.81, 0.04], [3.07, 3.06, 6.54], [5.04, 6.22, 3.95], [6.42, 11.19, 2.65], [4.44, 3.56, 2.14], [10.43, 11.26, 3.74], [1.86, 2.63, 2.39], [10.68, 10.57, 10.32], [8.03, 0.35, 5.26], [3.81, 8.47, 2.87], [8.59, 3.84, 9.58], [1.19, 0.81, 4.79], [3.71, 0.23, 6.69], [6.27, 8.66, 2.86], [9.4, 3.11, 0.48], [7.56, 6.28, 3.21], [3.12, 10.49, 4.0], [0.49, 2.59, 9.83], [10.38, 5.11, 1.98]], "Te": [[2.23, 0.71, 3.0], [7.77, 4.05, 0.05], [2.21, 11.14, 9.99], [2.97, 3.88, 3.31], [7.19, 9.04, 10.73], [6.65, 6.46, 7.64], [0.95, 6.06, 8.89], [9.73, 0.58, 11.3], [4.09, 7.89, 10.3], [8.2, 2.91, 8.02], [5.04, 10.1, 6.85], [4.85, 3.26, 7.31], [10.48, 8.96, 9.12], [0.54, 3.58, 0.06], [9.57, 3.35, 2.64], [8.79, 7.73, 3.56], [8.1, 10.62, 6.84], [3.25, 6.57, 5.99], [5.14, 7.32, 2.19], [1.2, 8.87, 0.78], [8.49, 11.05, 3.27], [10.47, 4.69, 5.69], [4.1, 3.82, 10.67], [10.97, 10.99, 5.54], [6.54, 5.08, 4.41], [5.75, 1.71, 2.51]], "Ti": [[2.1, 8.87, 4.23], [2.53, 1.38, 6.07], [10.11, 6.52, 0.61], [0.61, 6.03, 3.1], [5.36, 0.89, 10.46], [4.91, 10.14, 3.3], [0.17, 2.57, 7.95]]}}, "density": {"method": "The volume that VASP's r²SCAN+rVV10 gave after the learned potential's quench.", "known_error": "It was 4% from the measured density (root mean square) in 45 oxide glasses and dense films.", "g_per_cm3": 5.34}, "thermal_conductivity": {"method": "Calculated by the harmonic theory of Allen and Feldman, in r²SCAN+rVV10 without spin, by our plane-wave PAW DFT code. That relaxed the cell's atoms again at its volume, to 0.003 eV/Å, and found its force constants by perturbation theory, at 500 eV and Γ. They were interpolated to 4×4×4 wavevectors, with the long-ranged forces of the Born charges. A mode's diffusivity sums its couplings to the others by the heat flux, and we gave that sum's delta function a Gaussian's standard deviation of 1 meV, which is four spacings of the lower half of the modes. The modes have Bose–Einstein statistics, and the structure is frozen at every temperature. Anharmonicity, the long free paths of sound waves, any electrons' heat and a film's interfaces are left out.", "known_error": "It usually reads low, and it failed its check on films. For about 55 bulk oxide glasses at room temperature, it gave a median 0.8 of the measured value, and 0.65 to 1.1 for eight in ten. About a quarter of those were measured as diffusivities, which we multiplied by our own heat capacities. For 19 oxide and nitride films the median was 0.8 too, but that range was 0.5 to 1.6, and it predicted the changes between one laboratory's films no better than assuming none. In–Zn and In–Ga–Zn oxides read 0.45 to 0.75, and no oxide of Hf or Zr could be checked. Other temperatures are nearly unchecked, and the cold values can be much lower still, as Si₃N₄'s was at 100 K.", "at_300_k_w_per_m_k": 0.562, "along_x_y_and_z_at_300_k_w_per_m_k": [0.623, 0.519, 0.542], "by_temperature_w_per_m_k": {"100 K": 0.303, "150 K": 0.399, "200 K": 0.47, "250 K": 0.523, "300 K": 0.562, "400 K": 0.611, "500 K": 0.64, "600 K": 0.657}}, "dielectric_response": {"method": "Perturbation theory in r²SCAN+rVV10 by our DFT code, on a shifted 2×2×2 mesh, with the ions' part from the harmonic modes at Γ. One soft mode can dominate that part in a cell.", "known_error": "These weren't themselves checked against measurements. In 356 oxide cells both constants were a median 2% above those of a method in VASP, whose static constant erred by about 25% against measured oxides. That one was 1.6 to 1.8 times too high for five of nine films with much La or Zr, and only 0.4 to 0.6 of the four highest measured constants, those of Nb₂O₅, SrTa₂O₆, LaLuO₃ and a bismuth borate.", "electronic_dielectric_constant": 4.83, "static_dielectric_constant": 29.6, "mean_born_charges_e": {"O": -2.34, "Te": 4.55, "Ti": 5.15}}, "run_times": ["r²SCAN+rVV10 relaxation, perturbation theory with a field and Allen–Feldman sums in our DFT code (99 atoms): 855 s on 16 vCPUs (AMD EPYC)."]}